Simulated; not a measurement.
{"formula": "MgSiP2", "space_group": "I-42d", "property": "the gap and the moments in a hybrid functional", "method": {"name": "a hybrid functional, starting from the crystal as relaxed in r²SCAN", "program": "dft", "settings": {"hybrid": "r2SCAN0"}, "run_in": "r²SCAN0", "as_run": ["The DFT code calculated the crystal as relaxed in r²SCAN, with no atom moved, in r²SCAN0, which has 25% exact exchange at every range, with the rest of exchange and correlation from r²SCAN."], "in_general": "Bands and any moments are made self-consistent in the hybrid from the ground state's magnetic order, with atoms held and without spin–orbit coupling. The less a crystal screens, the more exact exchange it needs. In our tests against 125 nonmagnetic solids' measured gaps, HSE06 was mostly nearer where PBE0 gave under 5 eV, which averaged 0.5 too wide. PBE0 was nearer above. Beyond 6.5 eV both fell short. The DFT code gives the levels and the moments, and our own scripts find the band edges among them."}, "notes": ["The DFT code calculated the crystal as relaxed in r²SCAN, with no atom moved, in r²SCAN0, which has 25% exact exchange at every range, with the rest of exchange and correlation from r²SCAN."], "structure": {"cell": {"a": 5.721, "c": 10.195}, "sites": [["Mg", "4a", 0, 0, 0], ["Si", "4b", 0, 0, 0.5], ["P", "8d", 0.2927, 0.25, 0.125]], "relaxed_in": "r²SCAN", "starting_structure": "a calculated one from the Open Quantum Materials Database"}, "values": {"band_gap_by_r²SCAN0_in_eV": 2.82}, "notes_on_the_results": {"notes": ["Band gap (r²SCAN0): 2.82 eV, direct, at Γ. r²SCAN's own gap is 1.62 eV, and direct."]}, "run_times": {"this_calculation": ["r²SCAN0 single point with band energies (8 atoms, 75 k-points, bands at 3 k-points): 22 s on 16 vCPUs (AMD EPYC)."]}}